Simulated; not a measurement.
{"formula": "FeRhIrPt", "space_group": "Pmmm", "property": "plasma frequency and Fermi velocity", "method": {"name": "r²SCAN", "program": "The DFT code and BoltzTraP2 26.3.1", "known_error": "In our tests on 28 metals, its plasma frequencies missed the measured ones by 13% in the median and were mostly too high, most of all in the magnets Fe and FeSn, at 1.7 and 2.6 times the measured."}, "notes": ["BoltzTraP2 interpolated the bands from 5381 irreducible k-points. The sums over the Fermi surface are at 300 K, without spin–orbit coupling. The plasma frequency is Drude's, unscreened. All electrons are taken to have one mean free path λ, which isn't calculated. Correlations that make electrons heavier are left out.", "These are the figures of the magnetic order that is given, and can change much with that order.", "The remaining notes are on the crystal's structure and ground state.", "r²SCAN puts the magnetic metals Cr, Fe and Co too low in energy beside many of their compounds, so one that has been made can seem unstable, most of all where that element is among its competing phases.", "r²SCAN can give a metal moments that are too large, or that the real one lacks, and can choose the wrong order."], "caution": "The crystal's structure or ground state is in some doubt; see the notes after the results.", "structure": {"cell": {"a": 3.762, "b": 3.825, "c": 3.875}, "sites": [["Fe", "1a", 0, 0, 0], ["Rh", "1d", 0.5, 0, 0.5], ["Ir", "1f", 0.5, 0.5, 0], ["Pt", "1g", 0, 0.5, 0.5]], "relaxed_in": "r²SCAN", "starting_structure": "a calculated one from the Alexandria database"}, "values": {"plasma_frequency_eV": 4.96, "rms_fermi_velocity_1e5_m_per_s": 4.38, "resistivity_times_mean_free_path_1e-16_ohm_m2": 9.66, "lowest_plasma_frequency_eV": 4.78, "highest_plasma_frequency_eV": 5.08, "resistivity_times_mean_free_path_along_best_axis_1e-16_ohm_m2": 8.68, "resistivity_times_mean_free_path_along_worst_axis_1e-16_ohm_m2": 10.7}, "ground_state": {"method": "r²SCAN", "program": "dft", "energy_above_hull_meV_per_atom": 32, "magnetic_order": "antiferromagnetic", "kind_of_order_is_decided_in_this_method": false}, "notes_on_the_results": {"notes": ["The plasma frequency is 5.08 eV along a, 5.02 along c and 4.78 along b, with a root mean square of 4.96. On their own k-mesh, these sums have 0.68 states per eV and atom at the Fermi level.", "The resistivity times λ is 8.68 × 10⁻¹⁶ Ω m² along a, 9.82 along c and 10.7 along b, with a harmonic mean of 9.66.", "The remaining notes are on the crystal's structure and ground state.", "The magnetic order is undecided, since the lowest states are too close to rank with confidence."]}, "run_times": {"this_property": ["r²SCAN single point with band energies, 21 runs (8 atoms, 1,872 k-points, spin-polarised): from 25 s (bands at 124 k-points) to 41 s (bands at 320 k-points) on 16 vCPUs (AMD EPYC), summing to 11 min.", "BoltzTraP2, band interpolation and Boltzmann transport, 4 runs (8 atoms, 16 bands): from 10 s (124 irreducible k-points) to 34 s (1,969 irreducible k-points) on 4 vCPUs (AMD EPYC), summing to 69 s.", "BoltzTraP2, band interpolation and Boltzmann transport (8 atoms, 16 bands, 5,381 irreducible k-points): 1.7 min on 32 vCPUs (Intel Xeon).", "Together these used 3.9 vCPU-hours."]}}